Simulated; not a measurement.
{"material": "amorphous SiO₂/largely crystalline HfO₂ with an oxide layer of 75% Nb and 25% Mg", "family": "dipole layers between amorphous silica and largely crystalline hafnia", "design": {"dopant": "Mg", "codopant": "Nb", "share": 75}, "added_cations_1e14_per_cm2": {"Mg": 1.81, "Nb": 5.44}, "method": "Learned potentials made this structure. NEP89 quenched the two films, and PET-MAD relaxed them, and then, with every mass set to 25 u, melted the middle of the stack at 5000 K, held it at 3200 K for 4.5 ps, cooled it to 1400 K in 9 ps and then to 100 K, and relaxed it. r²SCAN at 500 eV (PAW, Γ point, dipole correction) then relaxed it for up to 12 steps, towards 0.12 eV/Å. Atoms tagged 0 stayed where the potentials put them, and those tagged 2 moved as one body. The undoped stacks' and crystalline oxides' values were calculated beforehand in the DFT code, with the same PAW files. A threshold shift is the vacuum step of a blank, which is the same stack with a layer of HfO₂, less this stack's.", "check_against_measurements": "This method missed its check: for six elements, differences between mean shifts were 0.32 V off, where 0.25 was allowed and predicting no change gives 0.44. That supports a large change's direction, and not its size. The other quantities are unchecked. No measured shift was compared for Nb.", "limits": "There is no silicon channel, gate metal or fixed charge, and the layer was put at the interface by hand. The potentials have no explicit long-range electrostatics. PET-MAD's energies favour large dipoles more than r²SCAN's do, so it probably exaggerates differences between layers. The slab's free faces can set its gap. The melt's height is fixed by an assumed volume for each oxide, which the added thickness mostly repeats.", "note": "This is one small glass. Its step scatters from glass to glass by 0.6 to 1.2 V, depending on the layer, so only the mean of many is a prediction. A state's shares are as the DFT code divides it among the atoms, and another division would give other shares.", "zero_of_the_shifts": "The blank only adds HfO₂ to HfO₂, which should shift nothing, yet its vacuum step lies 0.26 ± 0.05 V from that of the stack with no layer, for an unknown cause. So the zero of these shifts is unsure by about that much, and those from the blank were mostly more negative than the measured ones. This layer's mean shift is negative from the blank and positive from the stack with no layer, so the calculation doesn't show which way it moves a threshold.", "threshold_shift_of_all_cells_V": {"mean": -0.23, "standard_error": 0.07, "cells": 128, "mean_from_the_stack_with_no_layer": 0.035}, "r2SCAN": {"vacuum_step_hafnia_less_silica_eV": -2.206, "slab_gap_eV": 2.766, "highest_filled_state_shares": {"Si": 0.06, "O": 0.93, "Hf": 0.0, "Nb": 0.0, "Mg": 0.0}, "lowest_empty_state_shares": {"Si": 0.0, "O": 0.32, "Hf": 0.09, "Nb": 0.59, "Mg": 0.0}, "threshold_shift_V": 0.064, "largest_force_left_eV_per_angstrom": 0.078, "dopants": {"Mg": {"effective_coordination_number": 3.69, "oxygen_bond_angstrom": 1.967, "share_of_its_oxygens_on_Si": 0.25, "share_of_its_oxygens_on_Hf": 0.62}, "Nb": {"effective_coordination_number": 4.27, "oxygen_bond_angstrom": 1.882, "share_of_its_oxygens_on_Si": 0.37, "share_of_its_oxygens_on_Hf": 0.48}}, "Si_O_Si_bridges": 40, "oxygens_on_one_Si": 15, "O_O_bonds": 0}, "structure_from_the_learned_potentials": {"cell_angstrom": [10.5, 10.5, 30.0], "elements": "Si Si O O O Si O Si Si O O Si O O Si O O O O O O Si O O Si Si Si Si O O O Si O O O O Si O Si O O O O O Si O O O Si O O Si O Si O O Si O O O Si O Si O O O O O Si O Si O Hf O Hf O O O O O O O O O Hf Hf Hf Hf O O O O O O O Hf Hf Hf O O O O O Hf Hf O O O O Hf O Hf O O O Hf O Hf Hf O Hf O O Hf O O O O Hf Hf Hf O Hf O O O O O Hf O Hf O O O O O Nb O O Mg Nb O O O Nb Nb O Nb O O O Nb O Mg O O O O O", "tags": "1101001110111000010010110100001001100010000000110111110001011111001110111111111111212121212221121122212222212222121221221212122121211121211112221111111111111111111111111", "positions_angstrom": [[1.647, 3.251, 13.413], [5.751, 7.532, 9.785], [6.332, 1.3, 5.48], [6.847, 4.579, 13.955], [5.314, 8.679, 8.687], [4.929, 1.329, 6.334], [4.241, 2.666, 11.015], [8.108, 3.989, 10.856], [3.483, 2.252, 17.046], [9.841, 3.925, 7.207], [7.312, 5.242, 11.455], [8.498, 0.919, 14.838], [2.705, 2.144, 14.007], [1.359, 10.039, 5.726], [8.41, 9.022, 7.674], [3.289, 8.158, 5.907], [5.456, 6.79, 6.703], [9.688, 4.025, 11.257], [3.045, 9.826, 7.92], [9.927, 9.384, 7.245], [4.546, 6.608, 10.292], [8.284, 3.799, 7.669], [9.719, 1.415, 10.845], [8.648, 6.477, 13.31], [10.483, 0.13, 6.372], [9.808, 7.517, 12.82], [7.74, 1.018, 6.254], [6.879, 6.454, 7.398], [4.402, 2.863, 6.414], [0.426, 1.409, 7.242], [1.259, 2.623, 11.933], [3.821, 6.833, 6.686], [3.861, 0.31, 5.643], [2.888, 3.777, 16.985], [0.548, 3.448, 14.557], [8.003, 7.577, 7.069], [0.567, 2.962, 7.633], [3.082, 6.84, 8.164], [0.137, 2.772, 10.794], [7.867, 2.301, 7.241], [8.279, 9.181, 9.266], [9.19, 0.723, 5.501], [6.716, 6.516, 9.017], [3.444, 5.372, 6.059], [4.472, 10.071, 8.693], [1.948, 3.514, 7.059], [7.656, 7.815, 18.824], [4.22, 10.5, 10.216], [2.856, 9.693, 6.289], [3.088, 7.167, 12.724], [7.481, 2.626, 11.492], [3.442, 5.812, 9.395], [6.552, 8.233, 10.983], [8.396, 1.319, 11.771], [8.104, 3.951, 9.26], [0.556, 2.949, 9.251], [3.469, 4.04, 7.009], [9.167, 8.388, 11.601], [7.447, 10.14, 7.036], [7.739, 2.209, 15.491], [7.22, 5.832, 12.956], [10.194, 8.478, 14.037], [2.052, 6.033, 12.117], [2.278, 4.724, 13.041], [3.98, 4.497, 8.514], [5.157, 0.792, 7.867], [2.282, 5.636, 10.524], [7.544, 0.015, 11.398], [4.195, 1.182, 11.305], [7.414, 4.981, 6.973], [7.937, 9.058, 10.827], [7.64, 10.329, 18.879], [7.72, 6.492, 20.382], [4.393, 1.468, 15.976], [7.657, 1.216, 20.378], [5.988, 5.341, 20.603], [9.42, 0.05, 20.679], [0.817, 2.601, 18.995], [0.726, 5.139, 18.828], [5.95, 9.133, 17.16], [9.484, 5.384, 20.641], [9.437, 2.641, 20.816], [2.425, 9.585, 24.512], [5.913, 7.862, 20.826], [2.423, 2.901, 22.986], [2.394, 3.978, 19.224], [5.923, 8.15, 22.992], [9.319, 9.108, 19.106], [4.173, 6.747, 22.506], [5.792, 2.636, 20.728], [9.425, 9.582, 24.516], [7.673, 9.269, 22.699], [2.423, 1.525, 24.458], [9.38, 8.687, 16.957], [4.177, 10.222, 18.913], [4.175, 0.236, 24.083], [0.63, 8.486, 15.8], [9.451, 3.924, 19.177], [2.424, 6.776, 24.461], [0.674, 9.269, 22.696], [0.676, 6.748, 22.505], [5.914, 4.214, 16.966], [0.673, 4.019, 22.693], [5.924, 2.902, 22.986], [7.675, 0.235, 24.084], [2.421, 4.334, 24.512], [7.672, 6.749, 22.505], [4.203, 5.028, 18.863], [4.172, 1.498, 22.502], [7.674, 5.485, 24.085], [0.676, 1.497, 22.5], [9.424, 2.901, 22.986], [9.35, 7.878, 20.826], [5.925, 4.33, 24.515], [5.899, 0.128, 20.668], [4.173, 5.485, 24.087], [7.675, 1.497, 22.501], [5.942, 9.155, 19.176], [0.674, 5.485, 24.084], [9.424, 6.772, 24.459], [0.571, 1.194, 20.431], [4.174, 4.019, 22.698], [2.435, 5.376, 20.678], [9.424, 8.151, 22.99], [10.41, 0.359, 18.417], [4.177, 9.272, 22.695], [9.424, 1.521, 24.454], [9.906, 0.718, 15.67], [2.425, 8.152, 22.989], [4.143, 1.191, 20.372], [0.675, 0.236, 24.082], [2.212, 0.049, 20.241], [4.217, 6.454, 20.436], [2.1, 1.37, 16.938], [5.923, 9.579, 24.52], [0.696, 8.148, 19.119], [9.424, 4.332, 24.513], [2.525, 7.874, 20.821], [6.088, 3.94, 19.109], [7.772, 5.08, 18.844], [0.693, 6.562, 20.397], [5.925, 1.519, 24.453], [7.674, 4.019, 22.696], [5.921, 6.77, 24.461], [0.57, 6.669, 12.252], [0.937, 6.649, 15.862], [7.468, 8.638, 16.281], [1.985, 9.954, 14.776], [8.839, 1.24, 13.316], [4.191, 5.253, 16.856], [7.326, 4.049, 15.673], [6.923, 7.188, 15.48], [4.562, 9.23, 14.566], [9.897, 3.276, 17.157], [3.452, 0.445, 14.512], [2.634, 8.965, 18.988], [2.547, 2.625, 20.828], [4.47, 7.465, 13.997], [5.945, 6.811, 13.04], [7.636, 10.073, 15.009], [8.698, 5.097, 15.978], [0.257, 1.638, 17.083], [4.107, 0.387, 12.677], [0.17, 4.886, 15.776], [4.098, 2.357, 18.606], [4.149, 7.719, 18.835], [2.116, 9.059, 17.265], [7.701, 2.609, 18.916], [4.087, 6.416, 15.385]]}, "structure_after_r2SCAN": {"cell_angstrom": [10.5, 10.5, 30.0], "elements": "Si Si O O O Si O Si Si O O Si O O Si O O O O O O Si O O Si Si Si Si O O O Si O O O O Si O Si O O O O O Si O O O Si O O Si O Si O O Si O O O Si O Si O O O O O Si O Si O Hf O Hf O O O O O O O O O Hf Hf Hf Hf O O O O O O O Hf Hf Hf O O O O O Hf Hf O O O O Hf O Hf O O O Hf O Hf Hf O Hf O O Hf O O O O Hf Hf Hf O Hf O O O O O Hf O Hf O O O O O Nb O O Mg Nb O O O Nb Nb O Nb O O O Nb O Mg O O O O O", "tags": "1101001110111000010010110100001001100010000000110111110001011111001110111111111111212121212221121122212222212222121221221212122121211121211112221111111111111111111111111", "positions_angstrom": [[1.655, 3.204, 13.383], [5.745, 7.526, 9.779], [6.332, 1.3, 5.48], [6.814, 4.52, 13.958], [5.314, 8.679, 8.687], [4.929, 1.329, 6.334], [4.298, 2.681, 11.064], [8.086, 3.927, 10.853], [3.559, 2.203, 17.029], [9.841, 3.925, 7.207], [7.258, 5.161, 11.454], [8.575, 0.877, 14.843], [2.686, 2.089, 14.013], [1.359, 10.039, 5.726], [8.41, 9.022, 7.674], [3.289, 8.158, 5.907], [5.456, 6.79, 6.703], [9.662, 3.955, 11.278], [3.045, 9.826, 7.92], [9.927, 9.384, 7.245], [4.539, 6.605, 10.288], [8.284, 3.799, 7.669], [9.738, 1.363, 10.831], [8.641, 6.368, 13.283], [10.483, 0.13, 6.372], [9.794, 7.416, 12.809], [7.74, 1.018, 6.254], [6.879, 6.454, 7.398], [4.402, 2.863, 6.414], [0.426, 1.409, 7.242], [1.272, 2.581, 11.907], [3.821, 6.833, 6.686], [3.861, 0.31, 5.643], [2.957, 3.727, 16.984], [0.539, 3.422, 14.502], [8.003, 7.577, 7.069], [0.567, 2.962, 7.633], [3.082, 6.84, 8.164], [0.135, 2.732, 10.783], [7.867, 2.301, 7.241], [8.279, 9.181, 9.266], [9.19, 0.723, 5.501], [6.716, 6.516, 9.017], [3.444, 5.372, 6.059], [4.472, 10.071, 8.693], [1.948, 3.514, 7.059], [7.75, 7.776, 18.803], [4.212, 10.52, 10.213], [2.856, 9.693, 6.289], [3.053, 7.13, 12.724], [7.485, 2.545, 11.474], [3.441, 5.806, 9.388], [6.554, 8.202, 10.985], [8.428, 1.263, 11.776], [8.104, 3.951, 9.26], [0.556, 2.949, 9.251], [3.469, 4.04, 7.009], [9.173, 8.288, 11.582], [7.447, 10.14, 7.036], [7.8, 2.159, 15.49], [7.194, 5.762, 12.949], [10.178, 8.362, 14.047], [2.051, 5.972, 12.106], [2.321, 4.662, 13.017], [3.98, 4.497, 8.514], [5.157, 0.792, 7.867], [2.28, 5.61, 10.513], [7.593, -0.059, 11.453], [4.233, 1.19, 11.313], [7.414, 4.981, 6.973], [7.952, 9.002, 10.827], [7.729, 10.283, 18.867], [7.799, 6.452, 20.372], [4.466, 1.449, 15.936], [7.746, 1.165, 20.367], [6.07, 5.295, 20.602], [9.504, 0.001, 20.689], [0.911, 2.554, 18.99], [0.81, 5.098, 18.843], [6.014, 9.047, 17.161], [9.56, 5.334, 20.647], [9.529, 2.597, 20.814], [2.511, 9.53, 24.508], [5.995, 7.814, 20.815], [2.508, 2.845, 22.983], [2.476, 3.929, 19.226], [6.008, 8.094, 22.989], [9.412, 9.064, 19.104], [4.259, 6.691, 22.503], [5.871, 2.592, 20.718], [9.51, 9.526, 24.513], [7.758, 9.213, 22.696], [2.508, 1.469, 24.455], [9.503, 8.639, 16.981], [4.262, 10.174, 18.922], [4.261, 0.18, 24.08], [0.7, 8.426, 15.762], [9.53, 3.888, 19.177], [2.509, 6.72, 24.458], [0.759, 9.213, 22.693], [0.762, 6.692, 22.502], [5.97, 4.164, 16.976], [0.759, 3.963, 22.69], [6.009, 2.846, 22.983], [7.76, 0.179, 24.081], [2.507, 4.278, 24.51], [7.757, 6.693, 22.502], [4.281, 4.979, 18.869], [4.258, 1.442, 22.499], [7.759, 5.429, 24.082], [0.761, 1.441, 22.497], [9.509, 2.845, 22.983], [9.423, 7.828, 20.826], [6.01, 4.274, 24.512], [5.991, 0.09, 20.659], [4.259, 5.429, 24.084], [7.76, 1.441, 22.498], [6.024, 9.118, 19.164], [0.76, 5.429, 24.081], [9.51, 6.716, 24.456], [0.648, 1.147, 20.426], [4.259, 3.964, 22.695], [2.52, 5.325, 20.685], [9.509, 8.095, 22.987], [10.478, 0.335, 18.429], [4.262, 9.216, 22.692], [9.509, 1.465, 24.452], [9.989, 0.699, 15.673], [2.51, 8.096, 22.986], [4.227, 1.144, 20.364], [0.76, 0.18, 24.079], [2.29, 0.005, 20.24], [4.297, 6.405, 20.431], [2.187, 1.303, 16.936], [6.008, 9.523, 24.517], [0.785, 8.108, 19.155], [9.51, 4.276, 24.51], [2.613, 7.829, 20.825], [6.172, 3.902, 19.107], [7.854, 5.044, 18.843], [0.774, 6.506, 20.4], [6.01, 1.464, 24.45], [7.76, 3.964, 22.693], [6.006, 6.715, 24.458], [0.555, 6.564, 12.26], [1.016, 6.595, 15.872], [7.575, 8.583, 16.324], [2.025, 9.876, 14.747], [8.897, 1.212, 13.317], [4.248, 5.215, 16.849], [7.352, 3.987, 15.655], [7.101, 7.126, 15.523], [4.59, 9.191, 14.543], [10.005, 3.248, 17.162], [3.477, 0.415, 14.498], [2.709, 8.917, 18.987], [2.637, 2.58, 20.828], [4.451, 7.44, 13.97], [5.965, 6.794, 13.076], [7.734, 10.024, 15.046], [8.736, 5.009, 15.958], [0.345, 1.606, 17.088], [4.169, 0.392, 12.69], [0.202, 4.845, 15.735], [4.169, 2.297, 18.592], [4.205, 7.664, 18.826], [2.165, 9.012, 17.277], [7.79, 2.57, 18.916], [4.167, 6.41, 15.394]]}, "run_times": ["melt and quench of 2 cells with the learned potential PET-MAD, 64 runs (169 atoms): 3,470 to 7,090 s each on 4 vCPUs (AMD EPYC, Intel Xeon).", "r²SCAN relaxation, 128 runs (169 atoms): 114 to 1,054 s each on 16 vCPUs (AMD EPYC, Intel Xeon).", "HSE06 single point, 4 runs (169 atoms): 475 to 845 s each on 16 vCPUs (AMD EPYC, Intel Xeon)."]}